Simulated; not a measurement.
{"formula": "LiGaSi2O6", "space_group": "C2/c", "property": "point defect", "of": {"defect": "Li vacancy"}, "method": {"name": "HSE06 supercell at one k-point, with the atoms held where r²SCAN left them after a search in PBEsol, and corrected for its size", "program": "VASP 6.6.1, with our DFT code for the band gap and the permittivities, and pydefect 0.10.1 for the correction", "known_error": "This sort of defect wasn't checked systematically, but donors' levels deeper than 0.1 eV were 0.3 eV from measured ones on average, and anion vacancies' 0.5 eV; it binds localised holes less deeply than our study in r²SCAN, by up to 2 eV in the widest gaps."}, "notes": ["Charges from +1 to −1 were calculated, in a supercell of 80 atoms whose images lie 9.6 Å apart. There, at one mean-value k-point, away from Γ, VASP relaxed six defect structures with PBEsol, and then, with r²SCAN, the best at each charge that the defect held. A relaxation stops, often at its first step in the second functional, once it is predicted to gain under 4 meV more in the first or 8 meV in the second, and that gain is counted. One that runs out of steps may have up to 50 meV left. The size correction (after Kumagai and Oba) uses a static permittivity of 7.3 to 9.6 by axis.", "The remaining notes are on the crystal's structure and ground state.", "The gap in r²SCAN is typically 20 to 30% too narrow, by our tests."], "caution": "Some of these results are doubtful; see the notes after them.", "values": {"host_band_gap_eV": 6.51, "stable_charges": [0, -1], "further_charges_may_be_stable": true, "transition_levels": [{"charges": "0/-1", "above_valence_band_eV": 0.82, "below_conduction_band_eV": 5.7}]}, "structure": {"cell": {"a": 9.563, "b": 8.594, "c": 5.274, "beta": 110.34}, "sites": [["Li", "4e", 0, 0.243, 0.25], ["Ga", "4e", 0, 0.5987, 0.25], ["Si", "8f", 0.2026, 0.0912, 0.7383], ["O", "8f", 0.114, 0.4159, 0.1444], ["O", "8f", 0.133, 0.2616, 0.6707], ["O", "8f", 0.1432, -0.0034, 0.4537]], "relaxed_in": "r²SCAN", "starting_structure": "a measured one from the Crystallography Open Database"}, "ground_state": {"method": "r²SCAN", "program": "our DFT code", "energy_above_hull_meV_per_atom": 13, "magnetic_order": "none"}, "notes_on_the_results": {"notes": ["The perfect crystal gains by a distortion that a defect or a carrier set off in another calculation, so it is probably unstable at 0 K, and these numbers are for the undistorted form.", "VASP then ran HSE06 on two of the defect's structures and on the perfect cell, with the atoms held. Those are the states that were stable in r²SCAN or might become so, and the hybrid hasn't tested any other charge. The valence-band top is the perfect cell's highest level, moved by r²SCAN's step from its k-point to the true top, and the gap of 6.5 eV is HSE06's by our DFT code.", "As the Fermi level rises through the gap, the defect's charge goes from 0 to −1. (0/−1) lies 0.82 eV above the valence-band top and 5.70 eV below the conduction-band bottom. No positive state was found to be stable in the gap (but no starting structure put a second hole into the first one's distortion).", "Counting from the valence-band top, the study from r²SCAN's energies, in the same gap, has (0/−1) at 1.73 eV. That study's energy at a charge of 0 isn't plain r²SCAN's, whose self-interaction tends to spread a carrier. The trapped hole's energy is taken from its orbital, as calculated in the same structure without that carrier.", "At a charge of −1, its 4 nearest O (at first 2.03 to 2.15 Å away) move about 0.15 Å outwards. At a charge of 0, with one unpaired electron and 80% of the atoms' spin on one O, its 4 nearest O (at first 2.03 to 2.15 Å away) move about 0.1 Å outwards.", "With self-interaction taken out, the study in r²SCAN traps a hole 1.73 eV from the valence-band top, at a charge of 0. Methods can differ by half an eV or more on such a carrier, even on one structure.", "The study in r²SCAN has these doubts, which the hybrid hasn't tested. With the Fermi level at the valence-band top, Ga on Li's site and a distant vacancy of Ga together cost 1.0 eV less, so there this vacancy may turn into such a pair.", "HSE06 often makes so wide a gap too narrow, by a few tenths of an eV or, in the widest, by over 2 eV, so levels may lie further from one edge or both than is given, and one just inside the true gap may be missed.", "Another form of this crystal is 1 meV per atom lower, so this one may be unstable to a distortion that this supercell can't hold."]}, "run_times": {"this_property": ["Our DFT code, r²SCAN single point (20 atoms, 48 k-points): 9 s on 4 vCPUs (AMD EPYC).", "Our DFT code, HSE06 single point with band energies (20 atoms, 30 k-points, bands at 1 k-point): 46 s on 16 vCPUs (AMD EPYC).", "Our DFT code, r²SCAN single point with band energies (20 atoms, 96 k-points, bands at 4 k-points): 13 s on 4 vCPUs (AMD EPYC).", "Our DFT code, r²SCAN DFPT Γ-point phonons, permittivity and Born charges with their ground state (20 atoms, 48 k-points, further k-points of its own for the field's response): 27 s on 16 vCPUs (AMD EPYC).", "pydefect, finite-size charge corrections, 12 runs: 2 to 3 s each on 4 vCPUs (AMD EPYC), summing to 27 s.", "Its runs, timed or not, include those on the perfect crystal, and the semilocal search for the defect's structures."]}}